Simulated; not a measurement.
{"material": "amorphous SiO₂/largely crystalline HfO₂ with an oxide layer of 50% Ba and 50% La", "family": "dipole layers between amorphous silica and largely crystalline hafnia", "design": {"dopant": "Ba", "codopant": "La", "share": 50}, "added_cations_1e14_per_cm2": {"Ba": 3.63, "La": 3.63}, "method": "Learned potentials made this structure. NEP89 quenched the two films, and PET-MAD relaxed them, and then, with every mass set to 25 u, melted the middle of the stack at 5000 K, held it at 3200 K for 4.5 ps, cooled it to 1400 K in 9 ps and then to 100 K, and relaxed it. r²SCAN at 500 eV (PAW, Γ point, dipole correction) then relaxed it for up to 12 steps, towards 0.12 eV/Å. Atoms tagged 0 stayed where the potentials put them, and those tagged 2 moved as one body. The undoped stacks' and crystalline oxides' values were calculated beforehand in the DFT code, with the same PAW files. A threshold shift is the vacuum step of a blank, which is the same stack with a layer of HfO₂, less this stack's.", "check_against_measurements": "This method missed its check: for six elements, differences between mean shifts were 0.32 V off, where 0.25 was allowed and predicting no change gives 0.44. That supports a large change's direction, and not its size. The other quantities are unchecked. No measured shift was compared for Ba.", "limits": "There is no silicon channel, gate metal or fixed charge, and the layer was put at the interface by hand. The potentials have no explicit long-range electrostatics. PET-MAD's energies favour large dipoles more than r²SCAN's do, so it probably exaggerates differences between layers. The slab's free faces can set its gap. The melt's height is fixed by an assumed volume for each oxide, which the added thickness mostly repeats.", "note": "This is one small glass. Its step scatters from glass to glass by 0.6 to 1.2 V, depending on the layer, so only the mean of many is a prediction. A state's shares are as the DFT code divides it among the atoms, and another division would give other shares.", "zero_of_the_shifts": "The blank only adds HfO₂ to HfO₂, which should shift nothing, yet its vacuum step lies 0.26 ± 0.05 V from that of the stack with no layer, for an unknown cause. So the zero of these shifts is unsure by about that much, and those from the blank were mostly more negative than the measured ones.", "threshold_shift_of_all_cells_V": {"mean": -1.017, "standard_error": 0.071, "cells": 128, "mean_from_the_stack_with_no_layer": -0.752}, "r2SCAN": {"vacuum_step_hafnia_less_silica_eV": -1.422, "slab_gap_eV": 3.972, "highest_filled_state_shares": {"Si": 0.04, "O": 0.94, "Hf": 0.0, "La": 0.0, "Ba": 0.01}, "lowest_empty_state_shares": {"Si": 0.0, "O": 0.4, "Hf": 0.6, "La": 0.0, "Ba": 0.0}, "threshold_shift_V": -0.41, "largest_force_left_eV_per_angstrom": 2.654, "dopants": {"Ba": {"effective_coordination_number": 5.62, "oxygen_bond_angstrom": 2.713, "share_of_its_oxygens_on_Si": 0.73, "share_of_its_oxygens_on_Hf": 0.36}, "La": {"effective_coordination_number": 5.17, "oxygen_bond_angstrom": 2.413, "share_of_its_oxygens_on_Si": 0.57, "share_of_its_oxygens_on_Hf": 0.43}}, "Si_O_Si_bridges": 39, "oxygens_on_one_Si": 18, "O_O_bonds": 0}, "structure_from_the_learned_potentials": {"cell_angstrom": [10.5, 10.5, 30.0], "elements": "Si O O O O Si O Si O O O O O O O O Si O O O O Si Si O Si Si Si Si O O O O O O O O O Si O O O Si Si O O O Si O Si Si Si Si O O Si O O O O O O O Si Si O O Si Si O Si O O Hf O O O Hf O O Hf O Hf Hf Hf O O O Hf Hf Hf O O O O O O O O O O O Hf O Hf Hf O O O Hf Hf O Hf O Hf O O O O O Hf Hf O O O O O Hf O O O O Hf Hf O Hf O O O O O O O Hf Hf O La Ba O O O O O O La Ba Ba O O Ba O La La", "tags": "111110011001101000000000011101110111111111001001100110110110101100000001212111111121211212121212122122221121111111212222212221112212211122221222111111111111111111", "positions_angstrom": [[2.024, 7.751, 13.392], [5.877, 7.079, 12.388], [0.766, 7.745, 14.398], [1.722, 6.385, 12.47], [4.229, 10.388, 10.698], [8.188, 0.898, 6.981], [1.486, 5.811, 5.332], [1.244, 10.325, 11.829], [9.987, 5.811, 16.692], [5.612, 6.841, 7.328], [10.018, 4.666, 8.591], [10.261, 2.945, 11.822], [0.935, 4.532, 18.675], [2.063, 1.444, 7.952], [8.771, 9.167, 10.521], [3.98, 1.221, 6.003], [5.26, 0.381, 6.574], [0.76, 6.857, 7.647], [5.217, 0.581, 8.175], [10.128, 4.132, 6.085], [8.543, 2.496, 7.308], [6.962, 6.324, 8.127], [1.515, 7.2, 6.241], [6.756, 0.891, 6.169], [4.861, 9.972, 9.283], [2.376, 5.397, 11.336], [9.363, 2.367, 10.572], [5.955, 4.686, 15.046], [9.312, 0.175, 6.007], [1.766, 1.246, 12.45], [7.415, 4.378, 14.478], [3.959, 5.656, 11.296], [3.102, 7.544, 6.455], [10.216, 10.149, 12.384], [9.631, 0.248, 16.311], [2.113, 9.088, 12.41], [6.281, 9.354, 9.878], [1.217, 2.783, 12.58], [1.396, 10.378, 10.22], [10.343, 1.749, 9.416], [6.678, 5.533, 9.491], [8.398, 0.679, 17.222], [1.259, 4.335, 6.045], [4.125, 8.691, 8.59], [1.631, 5.662, 9.922], [7.865, 5.227, 7.262], [2.407, 1.551, 6.322], [8.45, 1.203, 11.253], [10.147, 4.49, 17.565], [0.943, 5.465, 8.468], [9.067, 4.085, 7.34], [7.756, 9.142, 9.27], [7.439, 9.976, 12.788], [0.387, 9.993, 7.871], [8.679, 10.161, 11.802], [1.101, 3.137, 14.139], [1.448, 0.438, 5.626], [8.667, 5.708, 11.431], [5.276, 3.251, 15.53], [7.754, 7.709, 8.56], [4.894, 4.941, 13.716], [8.077, 10.421, 8.326], [7.578, 4.863, 10.688], [5.287, 5.605, 12.267], [0.643, 8.482, 5.688], [5.111, 9.277, 6.25], [0.287, 9.986, 6.248], [4.492, 8.036, 7.133], [2.027, 2.975, 5.588], [0.948, 0.635, 8.872], [1.867, 4.512, 7.548], [2.176, 3.856, 11.823], [8.448, 9.714, 23.13], [5.105, 0.164, 14.822], [4.568, 9.707, 24.616], [5.613, 5.86, 16.073], [10.205, 0.994, 20.477], [7.348, 9.925, 17.294], [6.311, 0.943, 19.119], [2.304, 6.299, 19.125], [8.791, 7.896, 19.033], [4.834, 7.941, 20.569], [0.614, 0.953, 24.227], [2.244, 9.783, 19.152], [7.333, 0.965, 22.846], [8.708, 6.123, 20.963], [8.868, 0.807, 18.873], [5.865, 0.96, 24.24], [7.434, 6.213, 19.376], [3.205, 6.198, 23.135], [3.654, 0.934, 18.985], [1.759, 9.7, 24.654], [6.029, 6.19, 20.81], [4.568, 6.202, 24.617], [3.499, 6.249, 20.967], [1.76, 6.198, 24.654], [0.766, 9.776, 20.697], [7.013, 6.214, 24.668], [1.763, 2.699, 24.653], [1.007, 8.034, 18.976], [4.618, 4.458, 22.652], [0.616, 7.951, 24.231], [4.614, 0.955, 22.655], [0.615, 4.451, 24.23], [2.362, 2.696, 19.122], [3.492, 2.68, 20.932], [4.571, 2.71, 24.609], [7.551, 2.076, 17.14], [7.411, 2.693, 19.249], [10.164, 8.002, 20.534], [0.767, 6.19, 20.643], [4.885, 0.93, 20.597], [6.263, 7.852, 18.943], [10.193, 4.483, 20.565], [9.861, 0.965, 22.643], [6.001, 2.735, 20.765], [9.865, 7.959, 22.647], [4.618, 7.95, 22.658], [9.818, 9.714, 24.601], [5.864, 4.46, 24.242], [8.451, 6.214, 23.135], [3.568, 8.035, 19.014], [7.336, 7.962, 22.85], [7.014, 2.712, 24.662], [7.01, 9.712, 24.659], [8.744, 9.718, 20.957], [4.87, 4.458, 20.54], [6.0, 9.629, 20.803], [2.087, 0.95, 22.838], [9.819, 6.209, 24.608], [8.733, 2.714, 20.849], [8.449, 2.715, 23.131], [3.204, 9.701, 23.137], [3.479, 9.725, 20.98], [7.414, 9.562, 19.343], [2.297, 6.579, 17.146], [9.862, 4.462, 22.646], [2.091, 7.949, 22.845], [7.335, 4.467, 22.851], [2.087, 4.45, 22.84], [0.794, 2.794, 20.641], [9.821, 2.71, 24.603], [5.866, 7.958, 24.244], [3.203, 2.702, 23.132], [6.32, 4.435, 11.693], [5.06, 1.344, 16.697], [2.888, 4.737, 15.531], [2.112, 9.746, 17.098], [3.491, 4.518, 19.054], [6.399, 4.456, 18.983], [8.23, 3.432, 10.133], [1.07, 1.046, 18.889], [10.28, 3.098, 16.831], [1.084, 1.394, 16.016], [9.556, 5.454, 13.675], [6.617, 2.079, 13.323], [3.473, 7.729, 14.069], [2.758, 2.549, 17.109], [4.601, 8.095, 16.436], [8.95, 4.497, 18.799], [0.425, 8.041, 16.653], [5.1, 9.187, 12.58]]}, "structure_after_r2SCAN": {"cell_angstrom": [10.5, 10.5, 30.0], "elements": "Si O O O O Si O Si O O O O O O O O Si O O O O Si Si O Si Si Si Si O O O O O O O O O Si O O O Si Si O O O Si O Si Si Si Si O O Si O O O O O O O Si Si O O Si Si O Si O O Hf O O O Hf O O Hf O Hf Hf Hf O O O Hf Hf Hf O O O O O O O O O O O Hf O Hf Hf O O O Hf Hf O Hf O Hf O O O O O Hf Hf O O O O O Hf O O O O Hf Hf O Hf O O O O O O O Hf Hf O La Ba O O O O O O La Ba Ba O O Ba O La La", "tags": "111110011001101000000000011101110111111111001001100110110110101100000001212111111121211212121212122122221121111111212222212221112212211122221222111111111111111111", "positions_angstrom": [[1.956, 7.646, 13.205], [6.04, 7.206, 12.342], [0.628, 7.688, 14.096], [1.677, 6.23, 12.368], [4.169, 10.429, 10.639], [8.188, 0.898, 6.981], [1.486, 5.811, 5.332], [1.215, 10.277, 11.788], [9.76, 5.496, 16.172], [5.612, 6.841, 7.328], [10.018, 4.666, 8.591], [10.295, 2.954, 11.638], [0.605, 4.195, 18.118], [2.063, 1.444, 7.952], [8.775, 9.154, 10.522], [3.98, 1.221, 6.003], [5.26, 0.381, 6.574], [0.76, 6.857, 7.647], [5.217, 0.581, 8.175], [10.128, 4.132, 6.085], [8.543, 2.496, 7.308], [6.962, 6.324, 8.127], [1.515, 7.2, 6.241], [6.756, 0.891, 6.169], [4.861, 9.972, 9.283], [2.488, 5.302, 11.287], [9.314, 2.35, 10.474], [6.255, 4.72, 15.332], [9.312, 0.175, 6.007], [1.751, 1.183, 12.439], [7.602, 4.249, 14.63], [4.056, 5.61, 11.581], [3.102, 7.544, 6.455], [10.206, 10.156, 12.395], [9.364, -0.18, 15.797], [2.057, 8.99, 12.248], [6.28, 9.377, 9.888], [1.227, 2.744, 12.404], [1.377, 10.377, 10.2], [10.293, 1.724, 9.331], [6.61, 5.508, 9.472], [8.094, 0.303, 16.639], [1.259, 4.335, 6.045], [4.125, 8.691, 8.59], [1.794, 5.613, 9.855], [7.865, 5.227, 7.262], [2.407, 1.551, 6.322], [8.459, 1.186, 11.217], [9.84, 4.131, 16.981], [0.943, 5.465, 8.468], [9.067, 4.085, 7.34], [7.754, 9.142, 9.272], [7.465, 10.009, 12.813], [0.387, 9.993, 7.871], [8.674, 10.152, 11.795], [1.009, 3.154, 13.923], [1.448, 0.438, 5.626], [8.714, 5.732, 11.233], [5.274, 3.449, 15.673], [7.754, 7.709, 8.56], [5.277, 5.383, 14.098], [8.077, 10.421, 8.326], [7.549, 4.872, 10.654], [5.447, 5.745, 12.466], [0.643, 8.482, 5.688], [5.111, 9.277, 6.25], [0.287, 9.986, 6.248], [4.492, 8.036, 7.133], [2.027, 2.975, 5.588], [0.948, 0.635, 8.872], [1.867, 4.512, 7.548], [2.29, 3.724, 11.666], [8.093, 9.399, 22.523], [4.891, 0.267, 14.379], [4.212, 9.392, 24.009], [6.393, 5.807, 16.554], [9.878, 0.692, 19.897], [7.007, 9.585, 16.702], [5.971, 0.633, 18.512], [1.967, 5.991, 18.575], [8.461, 7.612, 18.338], [4.514, 7.628, 19.978], [0.258, 0.638, 23.62], [1.897, 9.482, 18.614], [6.978, 0.65, 22.24], [8.333, 5.811, 20.245], [8.534, 0.463, 18.294], [5.51, 0.645, 23.634], [6.999, 5.89, 18.404], [2.85, 5.883, 22.529], [3.319, 0.623, 18.409], [1.403, 9.385, 24.048], [5.672, 5.872, 19.997], [4.212, 5.887, 24.011], [3.162, 5.943, 20.387], [1.405, 5.883, 24.048], [0.387, 9.461, 20.106], [6.658, 5.899, 24.062], [1.408, 2.384, 24.047], [0.682, 7.707, 18.457], [4.262, 4.143, 22.046], [0.261, 7.636, 23.625], [4.259, 0.64, 22.048], [0.26, 4.136, 23.624], [1.994, 2.415, 18.586], [3.138, 2.369, 20.341], [4.216, 2.395, 24.003], [7.292, 1.711, 16.495], [7.113, 2.35, 18.694], [9.754, 7.637, 19.926], [0.416, 5.862, 20.082], [4.552, 0.616, 20.015], [5.897, 7.643, 18.343], [9.795, 4.206, 19.958], [9.505, 0.65, 22.036], [5.677, 2.385, 20.217], [9.51, 7.644, 22.041], [4.263, 7.635, 22.051], [9.463, 9.399, 23.994], [5.509, 4.145, 23.636], [8.096, 5.899, 22.529], [3.24, 7.755, 18.446], [6.981, 7.647, 22.243], [6.658, 2.396, 24.056], [6.655, 9.397, 24.053], [8.38, 9.372, 20.373], [4.565, 4.132, 19.933], [5.656, 9.341, 20.236], [1.732, 0.635, 22.232], [9.464, 5.894, 24.002], [8.386, 2.381, 20.283], [8.094, 2.4, 22.525], [2.848, 9.386, 22.53], [3.123, 9.427, 20.404], [7.074, 9.264, 18.772], [2.028, 6.283, 16.633], [9.507, 4.147, 22.04], [1.736, 7.634, 22.239], [6.98, 4.152, 22.245], [1.732, 4.135, 22.234], [0.431, 2.501, 20.086], [9.466, 2.395, 23.996], [5.511, 7.643, 23.638], [2.848, 2.387, 22.526], [6.412, 4.528, 11.845], [4.738, 1.246, 16.34], [2.811, 4.51, 15.152], [1.728, 9.462, 16.578], [3.179, 4.211, 18.457], [6.04, 4.016, 18.406], [8.143, 3.403, 10.111], [0.741, 0.762, 18.329], [9.986, 2.724, 16.279], [0.823, 1.053, 15.485], [9.633, 5.373, 13.439], [6.864, 2.118, 13.456], [3.413, 7.628, 13.844], [2.473, 2.268, 16.561], [4.476, 7.87, 16.082], [8.605, 4.1, 18.154], [-0.064, 7.83, 16.253], [5.077, 9.276, 12.455]]}, "run_times": ["melt and quench of 2 cells with the learned potential PET-MAD, 64 runs (162 atoms): 1,986 to 5,332 s each on 4 vCPUs (AMD EPYC, Intel Xeon).", "r²SCAN relaxation, 128 runs (162 atoms): 138 to 1,000 s each on 16 vCPUs (AMD EPYC, Intel Xeon).", "HSE06 single point, 4 runs (162 atoms): 457 to 751 s each on 16 vCPUs (AMD EPYC)."]}